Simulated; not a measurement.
{"formula": "KI", "space_group": "Fm-3m", "property": "the elastic constants, and the bulk, shear and Young's moduli", "method": {"name": "small strains, starting from the crystal as relaxed in r²SCAN+D3", "program": "our DFT code", "run_in": "r²SCAN+D3", "as_run": ["Our DFT code strained the relaxed crystal, in r²SCAN+D3."], "in_general": "The cell is strained slightly along each independent direction, its atoms are relaxed, and the elastic constants are read from the stresses, in the ground state's own method and magnetic order. The moduli are Hill's means for a dense polycrystal at 0 K. They say how a perfect crystal gives at first, and nothing of when it yields or breaks. Our DFT code, VASP or ABINIT gives the forces and stresses, and our own scripts fit the constants to them. Outside our DFT code they also relax the atoms, and they correct VASP's stress for its cutoff."}, "notes": ["Our DFT code strained the relaxed crystal, in r²SCAN+D3."], "caution": "Some of these results are doubtful; see the notes after them.", "values": {"bulk_modulus_in_GPa": 14, "shear_modulus_in_GPa": 7, "Young's_modulus_in_GPa": 18}, "structure": {"cell": {"a": 7.018}, "sites": [["K", "4a", 0, 0, 0], ["I", "4b", 0.5, 0.5, 0.5]], "relaxed_in": "r²SCAN+D3", "starting_structure": "a measured one from the Crystallography Open Database"}, "notes_on_the_results": {"notes": ["Elastic constants in GPa (atoms relaxed under strains of about 1%): C₁₁ = 34.9, C₁₂ = 3.0, C₄₄ = 3.9.", "A polycrystal, by Hill's mean: bulk modulus 13.6 GPa, shear modulus 7.1 GPa, Young's modulus 18.2 GPa, Poisson's ratio 0.28. The crystal is so anisotropic that the mean is only a rough guide, since Reuss's and Voigt's bounds put the shear modulus between 5.5 and 8.7 GPa."]}, "run_times": {"this_calculation": ["Our DFT code, r²SCAN+D3 relaxation in a fixed cell for the elastic constants, 2 runs (2 atoms, 6×6×6 k-mesh, 1 step): 3 to 6 s each on 4 vCPUs (Intel Xeon)."]}}